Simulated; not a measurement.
{"formula": "Na2Li2PtO4", "space_group": "C2/m", "property": "refractive index and optical absorption", "method": {"name": "r²SCAN by independent particles, moved to HSE06's gap, without excitons, local fields, phonons or spin–orbit coupling", "program": "dft", "known_error": "In our tests on 54 crystals with direct gaps over 1.2 eV, it missed the refractive index measured below the gap by 3% on average, while Abbe numbers were about a quarter too high, and absorption near the edge was often only half the measured."}, "notes": ["If p, d or f levels of Pt form a band edge, spin–orbit coupling mixes them, which can brighten a weak or forbidden transition, though not one that parity forbids, and can shrink the spread between polarisations.", "If this gap lies between the filled and the empty d levels of Pt, excitations within that shell can absorb light far below it.", "The onsets share the error of HSE06's gap. We have no test on such crystals, and in our tests on nine compounds of Pd, Pt or Ir without moments, none an oxide, fluoride or chloride, HSE06 missed the measured gap by 0.3 eV on average, either way.", "Coordinates of k are in the reciprocal axes of the conventional cell.", "The remaining notes are on the crystal's structure and ground state.", "In our tests on compounds of Rh, Ir, Pd, Pt or Au with oxygen or a halogen, the gap in r²SCAN was typically 30 to 50% narrower than HSE06's, which may itself be too wide."], "values": {"refractive_index_at_long_wavelengths": 2.01, "electronic_permittivity": 4.03, "refractive_index_at_589_nm": 2.08, "refractive_index_at_589_nm_by_polarisation": {"at 11° from c": 1.96, "at 16° from a": 2.09, "along b": 2.17}, "birefringence_at_long_wavelengths": 0.187, "birefringence_at_589_nm": 0.211, "abbe_number": 20, "onset_of_direct_absorption_at_1_per_μm_eV": 3.63, "onset_above_band_gap_eV": 0.52, "onset_of_direct_absorption_at_10_per_μm_eV": 4.43, "direct_absorption_at_589_nm_per_μm": 0, "efficiency_of_an_ideal_solar_cell_0.5_μm_thick_by_direct_absorption_percent": 1.1}, "structure": {"cell": {"a": 11.558, "b": 3.159, "c": 5.927, "beta": 117.53}, "sites": [["Na", "4i", 0.152, 0, 0.534], ["Li", "4i", 0.3237, 0, 0.022], ["Pt", "2a", 0, 0, 0], ["O", "4i", 0.2024, 0, 0.1681], ["O", "4i", 0.4949, 0, 0.7728]], "relaxed_in": "r²SCAN", "starting_structure": "a calculated one from the Alexandria database"}, "ground_state": {"method": "r²SCAN", "program": "dft", "energy_above_hull_meV_per_atom": 64, "magnetic_order": "none"}, "notes_on_the_results": {"notes": ["Every transition is moved up by 1.28 eV, which makes the least direct gap 3.20 eV, as in HSE06. The band gap in HSE06 is 3.11 eV, and without phonons nothing is absorbed between the two.", "The transition across r²SCAN's least direct gap, at the zone-boundary point k = (1, 0, 0), is forbidden or nearly so: its Kane energy 2|p|²/m is under 0.01 eV. The first transition at that point whose mean Kane energy is 1 eV or more lies 2.02 eV higher.", "Direct absorption that is under 1 per μm, but can still matter in a thick piece, begins at the least direct gap of 3.20 eV.", "Some polarisation reaches 1 per μm at 3.44 eV, and at 3.97 eV all of them do, a spread of 0.53 eV. The first polarisation lies along a and the last along b, 90° apart.", "Up to 10 eV, the mean ε₂, smoothed by 0.1 eV, has peaks of 6.6 at 5.7 eV, 6.6 at 6.1 eV and 7.9 at 6.8 eV.", "Sunlight (AM1.5G) offers 1.3 mA/cm² above the band gap of 3.11 eV, of which a film 500 nm thick on a mirror, with no reflection at its front, absorbs 0.4 by direct transitions. With only the radiative loss of a perfect absorber with that gap, a film's efficiency would be 1.1%."]}, "run_times": {"this_property": ["HSE06 single point with band energies (9 atoms, 108 k-points, bands at 7 k-points): 13 s on 16 vCPUs (Intel Xeon).", "r²SCAN single point with independent-particle optics (9 atoms, 200 k-points, 100-point k-mesh for the optics, 62 bands, k·p interpolation between the k-points): 60 s on 4 vCPUs (Intel Xeon).", "r²SCAN single point with independent-particle optics (9 atoms, 200 k-points, 1 k-point for the optics, 18 empty bands): 20 s on 4 vCPUs (Intel Xeon).", "Together these used 8.8 vCPU-minutes."]}}